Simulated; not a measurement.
{"material": "amorphous Si₈₇Sr₁₃ oxynitride with 67% N", "nominal_atomic_percent": {"N": 39.09, "O": 19.25, "Si": 36.24, "Sr": 5.41}, "how_its_cells_were_made": "The learned potential PET-MAD-S 1.6 cooled 6 melts of about 102 atoms (starting temperature 3600 to 4400 K) at 79 to 97 K/ps, with its pressure corrected to DFT's, to 45% of their starting temperature, and then to 300 K in a few ps. VASP, in r²SCAN+rVV10 without spin, then relaxed each glass's atoms and volume at 0 K. Springs kept the hot anions from pairing. So fast a quench leaves more disorder than a real glass has, and the composition may really crystallise or unmix.", "cell": "Number 5 of 6. One cell's values scatter about the glass's.", "atoms_in_the_cell": {"N": 40, "O": 20, "Si": 37, "Sr": 6}, "structure": {"method": "A learned potential's quench, last relaxed in r²SCAN+rVV10 by our DFT code.", "cubic_cell_side_angstrom": 10.896, "positions_angstrom": {"N": [[7.44, 2.9, 7.27], [7.89, 2.62, 10.37], [4.85, 2.91, 6.45], [5.9, 4.08, 3.92], [4.99, 4.33, 8.93], [0.9, 2.72, 6.63], [9.9, 1.66, 8.45], [3.51, 6.27, 7.11], [4.9, 1.84, 2.7], [4.57, 7.56, 1.99], [2.04, 8.93, 6.34], [6.96, 10.69, 3.07], [9.9, 1.79, 0.68], [0.22, 5.6, 3.07], [7.73, 10.7, 9.55], [10.32, 9.23, 8.05], [5.87, 0.68, 0.36], [8.39, 8.0, 9.82], [1.1, 5.46, 5.87], [7.18, 2.41, 2.13], [4.88, 8.9, 6.6], [10.65, 6.54, 8.84], [4.73, 8.86, 10.42], [0.77, 10.71, 0.02], [2.33, 8.26, 0.73], [1.92, 4.56, 8.5], [2.19, 1.61, 1.52], [3.71, 6.24, 10.02], [10.35, 3.99, 9.96], [2.02, 8.77, 9.16], [8.55, 8.31, 3.32], [9.78, 4.23, 4.77], [1.43, 2.15, 9.57], [9.07, 10.0, 1.06], [3.05, 7.21, 4.84], [4.03, 10.38, 1.76], [6.33, 6.37, 10.85], [0.28, 2.62, 3.61], [2.53, 0.92, 3.97], [6.99, 8.79, 1.05]], "O": [[8.13, 0.22, 6.95], [8.13, 5.44, 8.94], [0.38, 8.28, 4.09], [9.66, 6.85, 5.29], [1.33, 0.2, 7.65], [10.7, 8.3, 10.72], [9.21, 4.05, 1.88], [6.2, 7.08, 8.32], [6.37, 6.87, 5.72], [7.74, 8.62, 7.04], [3.35, 4.52, 4.78], [1.87, 4.34, 0.41], [5.73, 1.65, 8.83], [10.09, 4.49, 7.42], [2.61, 9.15, 3.38], [9.62, 9.59, 5.54], [5.08, 4.27, 1.08], [3.34, 0.36, 10.2], [9.45, 1.81, 5.77], [0.06, 0.18, 2.62]], "Si": [[10.72, 5.7, 4.75], [8.94, 9.69, 7.03], [7.96, 9.54, 2.3], [1.2, 1.32, 2.97], [1.87, 8.46, 4.64], [9.59, 2.42, 9.95], [1.15, 9.42, 7.77], [8.49, 2.72, 1.13], [7.28, 6.76, 9.47], [5.11, 5.17, 10.5], [4.78, 3.8, 5.08], [1.19, 9.1, 10.68], [5.82, 3.0, 7.91], [7.99, 9.51, 10.65], [3.28, 7.94, 10.14], [9.78, 5.19, 8.9], [0.68, 1.66, 8.07], [3.46, 0.95, 2.54], [6.23, 0.91, 2.02], [6.26, 7.93, 6.93], [1.97, 1.06, 10.8], [4.56, 10.51, 0.12], [5.65, 7.85, 0.7], [10.35, 0.19, 1.09], [5.71, 3.36, 2.39], [8.66, 1.74, 7.27], [3.49, 5.31, 8.56], [10.01, 7.97, 9.23], [3.38, 8.81, 1.99], [1.22, 3.85, 9.97], [10.36, 4.06, 3.08], [6.87, 1.17, 9.95], [2.74, 5.77, 5.64], [0.84, 4.39, 7.18], [9.68, 8.34, 4.52], [10.65, 2.78, 5.26], [3.54, 7.92, 6.46]], "Sr": [[9.43, 6.79, 1.37], [7.18, 1.69, 4.75], [3.42, 0.62, 6.29], [7.91, 5.19, 6.23], [2.7, 5.63, 2.08], [5.81, 8.34, 3.99]]}}, "density": {"method": "The volume that VASP's r²SCAN+rVV10 gave after the learned potential's quench.", "known_error": "It was 4% from the measured density (root mean square) in 45 oxide glasses and dense films.", "g_per_cm3": 3.14}, "thermal_conductivity": {"method": "Calculated by the harmonic theory of Allen and Feldman, in r²SCAN+rVV10 without spin, by our plane-wave PAW DFT code. That relaxed the cell's atoms again at its volume, to 0.003 eV/Å, and found its force constants by perturbation theory, at 500 eV and Γ. They were interpolated to 4×4×4 wavevectors, with the long-ranged forces of the Born charges. A mode's diffusivity sums its couplings to the others by the heat flux, and we gave that sum's delta function a Gaussian's standard deviation of 1.6 meV, which is four spacings of the lower half of the modes. The modes have Bose–Einstein statistics, and the structure is frozen at every temperature. Anharmonicity, the long free paths of sound waves, any electrons' heat and a film's interfaces are left out.", "known_error": "It usually reads low, and it failed its check on films. For about 55 bulk oxide glasses at room temperature, it gave a median 0.8 of the measured value, and 0.65 to 1.1 for eight in ten. About a quarter of those were measured as diffusivities, which we multiplied by our own heat capacities. For 19 oxide and nitride films the median was 0.8 too, but that range was 0.5 to 1.6, and it predicted the changes between one laboratory's films no better than assuming none. In–Zn and In–Ga–Zn oxides read 0.45 to 0.75, and no oxide of Hf or Zr could be checked. Other temperatures are nearly unchecked, and the cold values can be much lower still, as Si₃N₄'s was at 100 K.", "at_300_k_w_per_m_k": 0.977, "along_x_y_and_z_at_300_k_w_per_m_k": [1.07, 0.938, 0.92], "by_temperature_w_per_m_k": {"100 K": 0.383, "150 K": 0.597, "200 K": 0.76, "250 K": 0.883, "300 K": 0.977, "400 K": 1.11, "500 K": 1.18, "600 K": 1.23}}, "dielectric_response": {"method": "Perturbation theory in r²SCAN+rVV10 by our DFT code, on a shifted 2×2×2 mesh, with the ions' part from the harmonic modes at Γ. One soft mode can dominate that part in a cell.", "known_error": "These weren't themselves checked against measurements. In 356 oxide cells both constants were a median 2% above those of a method in VASP, whose static constant erred by about 25% against measured oxides. That one was 1.6 to 1.8 times too high for five of nine films with much La or Zr, and only 0.4 to 0.6 of the four highest measured constants, those of Nb₂O₅, SrTa₂O₆, LaLuO₃ and a bismuth borate.", "electronic_dielectric_constant": 3.46, "static_dielectric_constant": 8.69, "mean_born_charges_e": {"N": -2.29, "O": -1.99, "Si": 3.14, "Sr": 2.52}}, "run_times": ["r²SCAN+rVV10 relaxation, perturbation theory with a field and Allen–Feldman sums in our DFT code (103 atoms): 417 s on 16 vCPUs (AMD EPYC)."]}